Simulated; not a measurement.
{"formula": "Na5AcBr8", "space_group": "I-4", "property": "electric field gradients and quadrupole couplings", "method": {"name": "r²SCAN+rVV10", "program": "dft", "known_error": "In our tests on 74 crystals, 83 quadrupole couplings of various elements lay typically 10% from the measured ones, and within 25% four times in five, though small ones can be far off."}, "notes": ["The gradients are for atoms at rest. Vzz is the tensor's principal value of largest size. A coupling is the size of eQVzz/h, for the isotope's tabulated quadrupole moment Q (Stone, IAEA, INDC(NDS)-0833, 2021). A site's number counts its element's sites in the structure's order.", "We haven't compared a gradient at Ac with measurement, so the known error doesn't cover it.", "The values leave out spin–orbit coupling.", "The remaining notes are on the crystal's structure and ground state.", "The gap of a halide in r²SCAN+rVV10 is typically 25 to 35% too narrow, by our tests.", "With spin–orbit coupling a gap in r²SCAN+rVV10 is usually too narrow, so it needn't be nearer the real one than the gap without."], "values": {"sites": {"Na1": {"Vzz_1e21_V_per_m2": 1.0, "asymmetry": 0.0, "isotope": "23Na", "quadrupole_coupling_size_MHz": 2.53, "highest_NQR_line_MHz": 1.26}, "Na2": {"Vzz_1e21_V_per_m2": 0.89, "asymmetry": 0.14, "isotope": "23Na", "quadrupole_coupling_size_MHz": 2.24, "highest_NQR_line_MHz": 1.12}, "Ac": {"Vzz_1e21_V_per_m2": 10.7, "asymmetry": 0.0}, "Br1": {"Vzz_1e21_V_per_m2": 8.22, "asymmetry": 0.45, "Vzz_axis": "at 88° to its shortest bond (to Na)", "isotope": "79Br", "quadrupole_coupling_size_MHz": 61.4, "highest_NQR_line_MHz": 31.7}, "Br2": {"Vzz_1e21_V_per_m2": -4.68, "asymmetry": 0.53, "Vzz_axis": "at 23° to its shortest bond (to Na)", "isotope": "79Br", "quadrupole_coupling_size_MHz": 34.9, "highest_NQR_line_MHz": 18.2}}}, "structure": {"cell": {"a": 9.32, "c": 8.933}, "sites": [["Na", "2a", 0, 0, 0], ["Na", "8g", 0.1339, 0.2524, 0.64], ["Ac", "2c", 0, 0.5, 0.25], ["Br", "8g", 0.0459, 0.3088, 0.9472], ["Br", "8g", 0.0603, 0.1875, 0.3315]], "relaxed_in": "r²SCAN+rVV10", "starting_structure": "a calculated one from the Alexandria database"}, "ground_state": {"method": "r²SCAN+rVV10", "program": "dft", "energy_above_hull_meV_per_atom": 51, "magnetic_order": "none"}, "notes_on_the_results": {"notes": ["By Löwdin's projections, Br1's p orbital along the axis of Vzz holds 1.82 electrons, and the two across it 1.90 each on average; Br2's p orbital along the axis of Vzz holds 1.88 electrons, and the two across it 1.83 each on average. These counts move charge from anions to cations, so they compare only between sites with like neighbours, and to about 0.03 electron. In our tests an imbalance of under 0.2 electron followed the gradient poorly."]}, "run_times": {"this_property": ["r²SCAN+rVV10 single point with electric field gradients (14 atoms, 96 k-points): 67 s on 4 vCPUs (Intel Xeon).", "r²SCAN+rVV10 single point (14 atoms, 96 k-points): 76 s on 4 vCPUs (Intel Xeon).", "Together these used 9.5 vCPU-minutes."]}}